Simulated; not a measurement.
{"formula": "KTlBr4", "space_group": "Pnna", "property": "electronic permittivity and Born charges", "method": {"name": "HSE06 perturbation theory, with the ions held, on the structure from r²SCAN+rVV10", "program": "dft", "known_error": "In our tests of HSE06 on 19 crystals without moments, the electronic permittivity was typically 2% from the measured one, and at worst 35% too low."}, "notes": ["The indices and the reflectance, at normal incidence, hold well below the gap and above the vibrations, and the polarisability is by Clausius and Mossotti's relation. A single permittivity is a mean over directions, and the single index and the reflectance follow from the mean electronic permittivity. The principal indices are listed lowest first, and the birefringence is their spread.", "Tensors have x along a and y in the plane of a and b, and a Born tensor is that of the atom at its site's listed position, with a row for each direction of the field. An element's sites are numbered in the structure's order.", "The structure's stability wasn't tested in HSE06.", "The values leave out spin–orbit coupling.", "The remaining notes are on the crystal's structure and ground state.", "The gap of a halide in r²SCAN+rVV10 is typically 25 to 35% too narrow, by our tests.", "With spin–orbit coupling a gap in r²SCAN+rVV10 is usually too narrow, so it needn't be nearer the real one than the gap without."], "values": {"electronic_permittivity": 3.4, "refractive_index": 1.84, "principal_refractive_indices": [1.841, 1.844, 1.847], "birefringence": 0.006, "reflectance_below_the_gap": 0.088, "electronic_polarisability_Å3_per_formula_unit": 22.3, "electronic_permittivity_tensor": [[3.41, 0, 0], [0, 3.4, 0], [0, 0, 3.39]], "born_charges_e": [{"site": "K", "mean": 1.27, "tensor": [[1.43, 0, 0], [0, 1.21, -0.26], [0, -0.2, 1.16]]}, {"site": "Tl", "mean": 2.8, "tensor": [[3.01, 0.13, 0], [0, 2.67, 0], [0, 0, 2.72]]}, {"site": "Br1", "mean": -1.08, "tensor": [[-1.46, -0.19, -0.47], [-0.35, -0.85, -0.24], [-0.6, -0.17, -0.93]]}, {"site": "Br2", "mean": -0.96, "tensor": [[-0.76, 0.17, 0.01], [0.22, -1.09, -0.34], [0.05, -0.4, -1.01]]}]}, "structure": {"cell": {"a": 7.927, "b": 10.193, "c": 10.382}, "sites": [["K", "4d", 0.1779, 0.25, 0.25], ["Tl", "4c", 0.25, 0, 0.676], ["Br", "8e", 0.0088, 0.5462, 0.3232], ["Br", "8e", 0.1421, 0.6968, 0.959]], "relaxed_in": "r²SCAN+rVV10", "starting_structure": "a calculated one from the Materials Project"}, "ground_state": {"method": "r²SCAN+rVV10", "program": "dft", "energy_above_hull_meV_per_atom": 0, "magnetic_order": "none"}, "run_times": {"this_property": ["HSE06 single point (24 atoms, 8 k-points): 19 s on 16 vCPUs (AMD EPYC).", "HSE06 DFPT permittivity and Born charges with their ground state (24 atoms, 8 k-points, further k-points of its own for the field's response): 2.6 min on 32 vCPUs (AMD EPYC).", "Together these used 87 vCPU-minutes."]}}